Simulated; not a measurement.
{"fragment": "Ru(CH3C(CH)C(CH2)CH3)", "formula": "RuC6H9", "face": "CsCl-type RuSi(110)", "about": "Part of a network of reactions for the thermal atomic layer deposition of RuSi on itself. The slab was cut from the crystal at rev-vdW-DF2's lattice (a = 2.931 Å), and is 6.3 Å thick, with its lowest 50% of atoms held and Ru and Si outermost. In rev-vdW-DF2 it had the lowest surface energy of 8 endings of 5 low-index faces that aren't polar, each in its smallest cell, at chemical potentials midway between those of the film's equilibria with its two neighbouring solids. In rev-vdW-DF2's tests of this slab with Cl, CO and an adatom, a finer k-mesh than the energies' moved an energy of adsorption by up to 0.03 eV (1.5%), a wider cell (where the site was the same) by 0.02 eV (1.1%), and more held layers by 0.04 eV (2.2%), where the percentages are of those energies' mean size. The film is taken to be this form of the crystal, though it may grow in another, or be amorphous.", "method": "Plane-wave PAW DFT. rev-vdW-DF2 made the structures and vibrations, from starts that learned potentials proposed, and r²SCAN+rVV10, optB88-vdW and RPBE are single points on those structures. optB88-vdW is close kin to rev-vdW-DF2, so their agreement shows little, and RPBE has no dispersion, so it binds large fragments too weakly. A star marks what is adsorbed. Each fragment is alone in its cell on a clean face, where a film that grows is crowded and rough. Energies are electronic, with no zero-point energy unless they say so. The slab is Ru32Si32, with its lowest 32 atoms held, in a cell of 0.97 nm² by 25 Å, with a dipole correction. Its k-mesh is 2×2 shifted for structures and 3×3 for energies, which are extrapolated from a Gaussian smearing of 0.2 eV. Each energy had a search for lower electronic states. rev-vdW-DF2's also tested for a magnet, and the other methods have spin only where it found one. Free molecules and solids were relaxed in rev-vdW-DF2 too, in cells and meshes of their own, and each method has one cutoff for them and the slab. Atoms count as bonded within 1.22 times the sum of their covalent radii plus 0.1 Å, and hollows of different stacking aren't told apart. Wavenumbers are with the slab held still, so by the reduced mass the stretch of a bond to one of its atoms is too low, by up to about half where that atom is much the lighter.", "search": "The learned potential PET-MAD relaxed 112 starts, which were made by docking it at random sites. It then tried 96 changes to the lowest. Another learned potential relaxed 144 more starts. DFT relaxed 5 of the proposed structures.", "known_errors": ["Against 9 binding energies of H, O and small molecules on Ru, Rh and Ir, derived from measurements, the mean absolute error was 0.33 eV (29% of the mean size) in rev-vdW-DF2, 0.49 (43%) in r²SCAN+rVV10, 0.33 (29%) in optB88-vdW and 0.29 (25%) in RPBE. In rev-vdW-DF2, all of them were too strong. RPBE's error is mostly that of NH₃ and two alkanes, which it binds too weakly or not at all. In rev-vdW-DF2, 7 differences between them of over 0.2 eV (0.61 on average) were 25% off, and 100% had the right sign. So rev-vdW-DF2 missed our pass mark (0.2 eV and 25%, with differences under 50% off and 85% right in sign). Trends between faces are barely tested. No measured case had a halogen, a precursor or a large ligand, or was on Mo or a compound.", "In all 26 whole reactions that were checked against tabulated enthalpies (of metal halides, carbonyls and RuO₄), all four methods put the way from the gaseous precursor to the film too far uphill, by a mean 1.6 to 1.9 eV a molecule (47% to 57% of the mean size). Their spread doesn't show this error, and how it's shared among the steps is unknown.", "A random 75 early fragments were searched again, about three times as hard and from another seed. In rev-vdW-DF2 that found a state over 0.1 eV lower (3% of a mean formation energy) in 6 of them, by at most 0.8 eV. The larger ones among them had had about 50 to 65 starts on PET-MAD, where later ones have 112."], "first_starts_that_became_something_else_on_PET-MAD": {"RuH(CH3C(CH)C(CH2)CH2)*": 1}, "formation_energy_eV": {"reaction": "Ru(solid) + 6 CH4(g) → Ru(CH3C(CH)C(CH2)CH3)* + 7.5 H2(g)", "rev-vdW-DF2": 5.86, "r²SCAN+rVV10": 6.42, "optB88-vdW": 5.83, "RPBE": 7.61, "range": "1.78 eV, 28% of their mean size (0.59 eV without RPBE)", "signs": "agree"}, "in_rev-vdW-DF2": {"bonded": "Ru to 2 Ru and 2 Si; C to 1 Ru", "bonds_to_the_slab_Å": {"Ru1–Si(s)": [2.36, 2.4], "Ru1–Ru(s)": [2.57, 2.85], "C2–Ru(s)": [2.08]}, "own_bonds_Å": {"Ru1–C2": 2.09, "Ru1–C4": 2.21, "C2–C4": 1.45, "C4–C5": 1.51, "Ru1–C9": 2.22, "C4–C9": 1.44, "Ru1–C10": 2.2, "C9–C10": 1.42, "C9–C13": 1.51}, "bader_charge_e": -0.33, "bader_charges_e": {"Ru1": -0.0, "C2": -0.28, "C4": -0.07, "C5": 0.01, "C9": -0.07, "C10": -0.15, "C13": 0.03}, "work_function_eV": {"clean": 5.14, "with_it": 4.1}, "d_band_centre_of_the_bonded_atoms_when_clean_eV": -1.33, "largest_move_of_a_slab_atom_Å": 0.28, "wavenumbers_cm-1": "51 69 91 103 129 150 167 174 210 238 315 343 414 439 468 516 562 595 698 721 805 862 897 962 973 979 1012 1062 1133 1243 1318 1333 1354 1362 1407 1419 1433 1445 1459 2787 2929 2973 2977 2998 3021 3031 3033 3112", "poses_and_their_eV_above_it_on_the_structures_mesh": [["Ru to 2 Ru and 2 Si; C to 1 Ru", 0.0], ["Ru to 2 Ru and 2 Si; C to 1 Ru", 0.18], ["Ru to 2 Ru and 2 Si; C to 1 Ru (×3)", 0.45], ["Ru to 2 Ru and 2 Si; C to 1 Ru (×3)", 0.6], ["Ru to 2 Ru and 2 Si; C to 1 Ru (×3)", 0.63]], "structure_Å": "Ru1 0.00 0.00 1.66; C2 -1.46 1.45 2.01; H3 -1.11 2.41 2.41; C4 -1.78 0.36 2.93; C5 -3.13 -0.29 3.01; H6 -3.93 0.46 2.87; H7 -3.29 -1.07 2.22; H8 -3.29 -0.79 3.98; C9 -0.70 -0.07 3.77; C10 0.53 0.65 3.70; H11 0.56 1.74 3.62; H12 1.41 0.19 4.16; C13 -0.79 -1.36 4.54; H14 -1.36 -2.13 4.01; H15 -1.28 -1.18 5.51; H16 0.22 -1.75 4.75; Si(s) 0.80 1.53 0.06; Si(s) -1.18 -1.30 0.04; Ru(s) -1.87 1.33 -0.02; Ru(s) 1.47 -1.07 -0.15"}, "run_times": ["a search for a fragment's poses with the learned potential PET-MAD (80 atoms): 894 s on 16 vCPUs (AMD EPYC).", "relaxations with a learned potential, and not DFT (80 atoms): 46 s on one shared H100.", "rev-vdW-DF2 relaxation of a slab, 6 runs (64 to 80 atoms): 22 to 419 s each on 16 vCPUs (AMD EPYC, Intel Xeon).", "rev-vdW-DF2 single point on a slab, with a search for lower electronic states, 3 runs (64 to 80 atoms): 13 to 406 s each on 16 vCPUs (AMD EPYC, Intel Xeon).", "r²SCAN+rVV10 single point on a slab, with a search for lower electronic states, 2 runs (64 to 80 atoms): 79 s each on 16 vCPUs (AMD EPYC).", "optB88-vdW single point on a slab, with a search for lower electronic states, 2 runs (64 to 80 atoms): 22 to 117 s each on 16 vCPUs (AMD EPYC, Intel Xeon).", "RPBE single point on a slab, with a search for lower electronic states, 2 runs (64 to 80 atoms): 19 to 92 s each on 16 vCPUs (AMD EPYC, Intel Xeon).", "rev-vdW-DF2 force constants of an adsorbate by finite differences in the DFT code, 3 runs (80 atoms): 278 to 1,567 s each on 16 vCPUs (AMD EPYC, Intel Xeon)."]}